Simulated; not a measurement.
{"formula": "Ca2HfPt4Si3", "space_group": "P-4m2", "property": "relaxed structure and formation energy", "method": {"name": "r²SCAN", "program": "our DFT code", "known_error": "On alloys and other crystals with few anions or none in our tests, it missed measured formation enthalpies by 0.05 eV per atom and volumes by 1.5% on average. Its competing phases and elements may have used any of our builds. Put on one zero, their energies agreed within 0.13 meV per atom in nine of ten, but about one magnetic run in fifty ended in another state."}, "notes": ["A learned potential took the relaxation's first steps, and DFT finished it. No distortion of lower symmetry was looked for, except any that an order of spins or orbitals brings, so the crystal may be unstable against one.", "The values with spin–orbit coupling rest on a further run, with no atom moved. All the others leave it out. In our tests on six compounds, our DFT code and VASP differed by 0.01 eV per atom on average in the coupling's effect on the formation energy.", "The hull is built from a list of measured and predicted phases of these elements, in the same method. Most of those were relaxed by a learned potential and then loosely by DFT, which in a few left the potential's cell as it was.", "In our tests the cohesive energies of 22 transition metals missed by 0.4 eV per atom on average, and a compound carries its elements' errors in proportion.", "The states at the Fermi level are averaged over about 0.1 eV.", "A label such as Pt1 counts that element's sites, in the structure's order.", "The formation energy is relative to fcc Ca, hcp Hf, fcc Pt and diamond Si.", "Our list of phases has no other structure of this formula, so none was compared."], "structure": {"cell": {"a": 4.156, "c": 10.658}, "sites": [["Ca", "2g", 0, 0.5, 0.2655], ["Hf", "1a", 0, 0, 0], ["Pt", "1c", 0.5, 0.5, 0.5], ["Pt", "1d", 0, 0, 0.5], ["Pt", "2g", 0, 0.5, 0.849], ["Si", "1b", 0.5, 0.5, 0], ["Si", "2g", 0, 0.5, 0.6253]], "relaxed_in": "r²SCAN", "before_relaxation": {"source": "a calculated one from the Alexandria database", "space_group": "P-4m2", "cell": {"a": 4.165, "c": 10.774}, "sites": [["Ca", "2g", 0, 0.5, 0.2658], ["Hf", "1a", 0, 0, 0], ["Pt", "1c", 0.5, 0.5, 0.5], ["Pt", "1d", 0, 0, 0.5], ["Pt", "2g", 0, 0.5, 0.849], ["Si", "1b", 0.5, 0.5, 0], ["Si", "2g", 0, 0.5, 0.6262]]}}, "values": {"formation_energy_eV_per_atom": -1.03, "energy_above_hull_meV_per_atom": 73, "cohesive_energy_eV_per_atom": 5.76, "band_gap_eV": 0.0, "states_at_fermi_level_per_eV_per_atom": 0.6, "unenhanced_sommerfeld_coefficient_mJ_per_K2_per_mol_of_atoms": 1.4, "density_g_per_cm3": 10.13, "volume_Å3_per_atom": 18.41, "magnetic_order": "none", "formation_energy_with_spin_orbit_eV_per_atom": -1.018, "band_gap_with_spin_orbit_eV": 0.0, "states_at_fermi_level_with_spin_orbit_per_eV_per_atom": 0.59, "dimensions_of_bonding": 3, "is_polar": false, "nearest_neighbours_Å": {"Pt–Si": 2.38, "Hf–Pt": 2.63, "Ca–Si": 3.16}, "neighbours": {"Ca": "6 Si (4 at 3.16 and 2 at 3.51 Å), 8 Pt (4 at 3.18 and 4 at 3.25 Å) and 2 Hf at 3.51 Å [1 more Si at 3.84 Å]", "Hf": "4 Pt at 2.63 Å, 4 Si at 2.94 Å and 4 Ca at 3.51 Å [distorted cuboctahedron]", "Pt1 and Pt2": "4 Si at 2.47 Å, 4 Pt at 2.94 Å and 4 Ca at 3.25 Å", "Pt3": "3 Si (1 at 2.38 and 2 at 2.63 Å), 2 Hf at 2.63 Å and 4 Ca at 3.18 Å", "Si1": "4 Pt at 2.63 Å, 4 Hf at 2.94 Å and 4 Ca at 3.51 Å [distorted cuboctahedron]", "Si2": "5 Pt (1 at 2.38 and 4 at 2.47 Å) and 4 Ca at 3.16 Å"}, "shortest_distances_of_other_pairs_Å": {"Si–Si": 3.97}, "lowest_mixture_of_other_formulas": [{"formula": "CaPt2Si", "space_group": "Cmcm", "share_of_atoms": 0.4, "formation_energy_eV_per_atom": -1.082, "structure_is_from": "our own calculations"}, {"formula": "CaPtSi", "space_group": "P2_13", "share_of_atoms": 0.3, "formation_energy_eV_per_atom": -1.071, "structure_is_from": "the Materials Project"}, {"formula": "HfPtSi", "space_group": "Pnma", "share_of_atoms": 0.3, "formation_energy_eV_per_atom": -1.163, "structure_is_from": "the Materials Project"}], "energy_above_that_mixture_meV_per_atom": 73}, "notes_on_the_results": {"notes": ["No lower state came from starting with parallel or opposed spins."]}, "run_times": {"relaxation_and_ground_state": ["The learned potential PET-MAD, first guess at the structure, which DFT may not use (10 atoms): 10 s on 4 vCPUs (AMD EPYC).", "Our DFT code, r²SCAN single point, 9 runs (10 atoms): from 11 s (196 k-points, light settings) to 26 s (486 k-points) on 4 vCPUs (AMD EPYC), summing to 2.8 min.", "Our DFT code, r²SCAN single point, 3 runs (20 atoms, spin-polarised, light settings): from 23 s (98 k-points) to 28 s (128 k-points) on 16 vCPUs (AMD EPYC), summing to 74 s.", "Our DFT code, r²SCAN relaxation (10 atoms, 196 k-points, 6 steps): 29 s on 4 vCPUs (AMD EPYC).", "Our DFT code, r²SCAN single point with band energies (10 atoms, 256 k-points, bands at 126 k-points): 11 s on 16 vCPUs (AMD EPYC).", "Our DFT code, r²SCAN single point with density of states (10 atoms, 147 k-points, 1,176-point k-mesh for the density of states): 24 s on 4 vCPUs (AMD EPYC).", "Our DFT code, r²SCAN+SOC single point with density of states (10 atoms, 147 k-points, 1,176-point k-mesh for the density of states): 32 s on 16 vCPUs (AMD EPYC).", "Together these used 46 vCPU-minutes."]}}